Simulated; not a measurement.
{"formula": "Rb2(OH)Br", "space_group": "P2_1/m", "property": "electronic permittivity and Born charges", "method": {"name": "HSE06 perturbation theory, with the ions held, on the structure from r²SCAN+rVV10", "program": "dft", "known_error": "In our tests of HSE06 on 19 crystals without moments, the electronic permittivity was typically 2% from the measured one, and at worst 35% too low, but no tested crystal was molecular or hydrogen-bonded."}, "notes": ["The indices and the reflectance, at normal incidence, hold well below the gap and above the vibrations, and the polarisability is by Clausius and Mossotti's relation. A single permittivity is a mean over directions, and the single index and the reflectance follow from the mean electronic permittivity. The principal indices are listed lowest first, and the birefringence is their spread.", "Tensors have x along a and y in the plane of a and b, and a Born tensor is that of the atom at its site's listed position, with a row for each direction of the field. An element's sites are numbered in the structure's order.", "The structure's stability wasn't tested in HSE06.", "The remaining notes are on the crystal's structure and ground state.", "The gap in r²SCAN+rVV10 is typically 20 to 30% too narrow, by our tests."], "structure": {"cell": {"a": 6.848, "b": 4.43, "c": 8.845, "beta": 108.38}, "sites": [["Rb", "2e", 0.207, 0.25, 0.3831], ["Rb", "2e", 0.2175, 0.25, 0.9643], ["O", "2e", 0.808, 0.25, 0.8291], ["H", "2e", 0.6595, 0.25, 0.7886], ["Br", "2e", 0.6764, 0.25, 0.3016]], "relaxed_in": "r²SCAN+rVV10", "starting_structure": "a calculated one from the Materials Project"}, "values": {"electronic_permittivity": 2.41, "refractive_index": 1.55, "principal_refractive_indices": [1.546, 1.558, 1.558], "birefringence": 0.012, "reflectance_below_the_gap": 0.047, "electronic_polarisability_Å3_per_formula_unit": 9.74, "electronic_permittivity_tensor": [[2.4, 0, -0.01], [0, 2.43, 0], [-0.01, 0, 2.42]], "born_charges_e": [{"site": "Rb1", "mean": 1.16, "tensor": [[1.12, 0, -0.04], [0, 1.18, 0], [-0.05, 0, 1.19]]}, {"site": "Rb2", "mean": 1.19, "tensor": [[1.21, 0, 0.04], [0, 1.14, 0], [0.04, 0, 1.2]]}, {"site": "O", "mean": -1.45, "tensor": [[-1.24, 0, 0.07], [0, -1.66, 0], [0.07, 0, -1.45]]}, {"site": "H", "mean": 0.24, "tensor": [[0.06, 0, -0.08], [0, 0.44, 0], [-0.08, 0, 0.23]]}, {"site": "Br", "mean": -1.14, "tensor": [[-1.16, 0, 0.01], [0, -1.1, 0], [0.02, 0, -1.17]]}]}, "ground_state": {"method": "r²SCAN+rVV10", "program": "dft", "energy_above_hull_meV_per_atom": 9, "magnetic_order": "none"}, "run_times": {"this_property": ["HSE06 single point (10 atoms, 12 k-points): 8 s on 16 vCPUs (AMD EPYC).", "HSE06 DFPT permittivity and Born charges with their ground state (10 atoms, 12 k-points, further k-points of its own for the field's response): 34 s on 16 vCPUs (AMD EPYC).", "Together these used 11 vCPU-minutes."]}}